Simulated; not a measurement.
{"formula": "Sr3SbBO3", "space_group": "P6_3/mmc", "property": "doping limits", "method": {"name": "r²SCAN supercells of the charged native defects, at one k-point, corrected for their size, and set against HSE06's band edges", "program": "VASP 6.6.1, with our DFT code for the band edges and the permittivity, and pydefect 0.10.1 for the correction", "known_error": "Where two crystals' limits differed by 0.75 eV or more, the one with the lower value had reached the higher measured carrier density in 26 of 26 p-type pairs, mostly against three oxides, and 36 of 47 n-type ones, and in wide gaps the limits can be too hopeful by 0.7 eV or more."}, "notes": ["The limits are from vacancies of Sr, Sb, B and O; the vacancy of a whole BO₃ ion; interstitial Sr, Sb, B and O; the antisites O on Sb, O on Sr, O on B, Sb on Sr, Sb on B, Sr on O, Sr on Sb, B on O, Sb on O and B on Sb. Net charges are in brackets, with any spin. With its electrons paired, each is taken at its usual charges, or, if it has none, at growing charges of both signs, up to one that is too great for it, and beyond 4 only as far as its ions' full charges lead. Unpaired electrons are tried where one of those states has a level for them. A listed state needn't be the defect's stable one anywhere in the gap, and at a high charge may include carriers that the host traps beside it. No molecular ion was calculated as an interstitial. The supercell has 64 atoms, and its images lie 10.7 Å apart. There, at one mean-value k-point, away from Γ, VASP relaxed 161 defect structures with PBEsol, and then, with r²SCAN, each defect's best at each charge that it held. A relaxation stops, often at its first step in the second functional, once it is predicted to gain under 4 meV more in the first or 8 meV in the second, and that gain is counted. One that runs out of steps may have up to 50 meV left. The size correction (after Kumagai and Oba) uses a static permittivity of 10.4 to 11.3 by axis.", "A limit is the Fermi level at which the first of these native defects costs nothing, and says nothing of whether a dopant dissolves or is shallow.", "The remaining notes are on the crystal's structure and ground state.", "The gap in r²SCAN is typically 20 to 30% too narrow, by our tests.", "With spin–orbit coupling a gap in r²SCAN is usually too narrow, so it needn't be nearer the real one than the gap without."], "caution": "Some of these results are doubtful; see the notes after them.", "structure": {"cell": {"a": 5.344, "c": 13.673}, "sites": [["Sr", "2b", 0, 0, 0.25], ["Sr", "4f", "1/3", "2/3", 0.6112], ["Sb", "2a", 0, 0, 0], ["B", "2c", "1/3", "2/3", 0.25], ["O", "6h", 0.4829, 0.9658, 0.25]], "relaxed_in": "r²SCAN", "starting_structure": "a calculated one, made by putting other elements into a structure from the Materials Project or the Crystallography Open Database and relaxing it with the learned potential PET-OMat"}, "values": {"host_band_gap_eV": 2.93, "p_type_limit_above_valence_band_eV": -0.4, "n_type_limit_below_conduction_band_eV": 0.13, "growth_for_these_limits": "the best for each doping", "are_only_lower_bounds": true}, "ground_state": {"method": "r²SCAN", "program": "our DFT code", "energy_above_hull_meV_per_atom": 0, "magnetic_order": "none"}, "notes_on_the_results": {"notes": ["Aligned by the mean electrostatic potential, HSE06's valence-band top lies 0.24 eV below r²SCAN's, and its conduction-band bottom 0.12 eV above r²SCAN's, whose gap is 2.57 eV with the supercell's settings. These values leave out spin–orbit coupling, which narrows the ground state's gap by 0.15 eV. The chemical potentials are bounded by the crystal's competing phases, calculated in our DFT code with r²SCAN at 0 K, and by O₂ at 1000 K and 1 bar, with free energies from CODATA and the NIST-JANAF tables. Any lower form of its own formula is ignored.", "p-type limit: −0.40 eV, counted from the valence-band top into the gap, and so inside the band. Only with the Fermi level there would the BO₃ vacancy (3+) cost nothing. In a gap this wide, the error in that edge leaves it open whether p-type doping is hindered. This is in the growth that favours p-type doping most, with chemical potentials, counted from the elements at 0 K, of −2.44 eV for Sr, 0.00 eV for Sb, −2.84 eV for B and −3.51 eV for O, in equilibrium with elemental Sb, solid Sr₃(BO₃)₂ from the Materials Project and solid SrO from the Materials Project.", "In that growth, with the Fermi level at the valence-band top, the formation energies, in the order in which the donors would pin it, are 1.19 eV for the BO₃ vacancy (3+), 1.49 eV for interstitial Sb (3+), 1.28 eV for interstitial Sr (2+), 1.35 eV for interstitial Sb (2+, spin 1/2), 1.55 eV for the Sb vacancy (2+, spin 1/2), 2.38 eV for the Sb vacancy (3+), 0.80 eV for Sb on Sr (+), 1.60 eV for Sb on B (2+), 1.65 eV for the BO₃ vacancy (2+, spin 1/2), 1.80 eV for the O vacancy (2+), 3.82 eV for Sr on O (4+), 4.59 eV for Sr on Sb (4+, spin 1/2), 6.26 eV for Sr on Sb (5+), 3.95 eV for Sr on O (3+, spin 1/2), 1.38 eV for Sb on B (+, spin 1/2), 4.55 eV for Sr on Sb (3+), 1.71 eV for interstitial Sb (+), 5.47 eV for interstitial B (3+), 5.94 eV for B on O (3+), 2.03 eV for O on Sb (+), 4.13 eV for Sr on O (2+), 2.19 eV for the O vacancy (+, spin 1/2), 2.38 eV for the Sb vacancy (+), 5.60 eV for interstitial B (2+, spin 1/2), 5.97 eV for Sr on Sb (2+, spin 1/2), 6.02 eV for B on O (2+, spin 1/2), 3.56 eV for interstitial Sr (+, spin 1/2), 5.91 eV for Sr on O (+, spin 1/2), 7.08 eV for B on O (+) and 7.77 eV for Sr on Sb (+, spin 1). Where a defect costs more at a greater charge, by these energies it never takes that charge with the Fermi level in the gap. For a lower form of Sr on Sb (5+) there is only a rough estimate from PBEsol, by which it would pin the Fermi level later. Around the BO₃ vacancy (3+), its 9 nearest Sr (at first 3.08 to 3.62 Å away) move about 0.25 Å outwards, counted from where the ion's middle was.", "n-type limit: 0.13 eV, counted from the conduction-band bottom into the gap. With the Fermi level there, the Sr vacancy (2−) costs nothing. The mean of this limit and that from DD-RSH-CAM's edge is too near zero to tell whether n-type doping is hindered. This is in the growth that favours n-type doping most, with chemical potentials, counted from the elements at 0 K, of −0.71 eV for Sr, −2.34 eV for Sb, −0.50 eV for B and −5.24 eV for O, in equilibrium with solid SrB₆ from the Materials Project, solid Sr₄Sb₂O from the Materials Project and solid SrO from the Materials Project.", "In that growth, with the Fermi level at the conduction-band bottom, the formation energies, in the order in which the acceptors would pin it, are −0.27 eV for the Sr vacancy (2−), 0.48 eV for interstitial O (2−), 1.29 eV for O on Sr (4−), 3.53 eV for Sb on Sr (5−), 2.82 eV for Sb on Sr (4−, spin 1/2), 2.21 eV for Sb on Sr (3−), 2.28 eV for O on Sr (3−, spin 1/2), 2.92 eV for the B vacancy (3−), 3.74 eV for B on O (3−), 2.50 eV for B on Sb (2−), 2.60 eV for O on Sr (2−), 3.99 eV for interstitial Sb (3−), 4.12 eV for the Sb vacancy (3−), 2.80 eV for Sb on Sr (2−, spin 1/2), 3.28 eV for B on O (2−, spin 1/2), 5.65 eV for Sr on O (3−, spin 1/2), 4.04 eV for interstitial Sb (2−, spin 1/2), 4.58 eV for the B vacancy (2−, spin 1/2), 2.31 eV for the Sb vacancy (−, spin 1), 7.21 eV for Sr on Sb (3−), 2.45 eV for interstitial O (−, spin 1/2), 5.10 eV for Sr on O (2−, spin 1), 8.32 eV for O on B (3−), 2.89 eV for B on Sb (−, spin 1/2), 6.06 eV for Sr on Sb (2−, spin 1/2), 3.50 eV for interstitial Sb (−), 3.55 eV for B on O (−), 3.70 eV for Sb on Sr (−), 4.46 eV for Sb on O (−), 4.70 eV for O on Sr (−, spin 1/2), 4.85 eV for Sr on O (−, spin 1/2), 9.84 eV for O on B (2−, spin 1/2), 5.88 eV for Sr on Sb (−, spin 2) and 11.82 eV for O on B (−). Where a defect costs more at a greater charge, by these energies it never takes that charge with the Fermi level in the gap. For a lower form of O on B (3−) and a lower form of Sb on Sr (5−) there is only a rough estimate from PBEsol, by which each would pin the Fermi level later. Around the Sr vacancy (2−), its 6 nearest O (at first 2.68 Å away) move about 0.1 Å outwards, and its 3 nearest B (at first 3.09 Å away) move about 0.05 Å outwards.", "HSE06 often falls short in a gap this wide. DD-RSH-CAM, a hybrid whose exact exchange follows the crystal's screening in r²SCAN, puts the band edges 3.5 eV apart, by our DFT code and without spin–orbit coupling. In oxides that is often 0.5 eV or more too wide. With its edges in place of HSE06's, the same defects would give an n-type limit of 0.39 eV. In our tests on four oxides and nitrides, published n-type limits lay within about 0.2 eV of DD-RSH-CAM's, and three p-type ones between the two hybrids'.", "O on Sr (2+), O on Sr (+), O on B (+), Sb on Sr (3+), Sb on Sr (2+), B on O (5+) and B on O (4+) are left out, since each doesn't hold that charge here, and takes electrons from the valence band or from distant atoms. The Sb vacancy (2−), O on B (5−), O on B (4−), Sr on O (4−) and Sr on Sb (4−) are left out, since each doesn't hold that charge here, and gives electrons to the conduction band or to distant atoms. Whether a defect holds a charge was tested only in PBEsol or r²SCAN, so a state that is left out might be held with the Fermi level between r²SCAN's band edge and HSE06's. The p-type limit lies beyond r²SCAN's own band edge, so such a state could pin the Fermi level sooner. A hole or an electron in a wide orbital that is made of a band's own states is taken to move with that band's edge from r²SCAN to HSE06. The formation energies above include that change, which is 0.49 eV for the Sb vacancy (3+), 0.12 eV for interstitial Sr (+, spin 1/2), 0.49 eV for Sr on Sb (5+), 0.46 eV for the Sb vacancy (3−), 0.23 eV for Sr on O (2−, spin 1), 0.12 eV for Sr on O (−, spin 1/2) and 0.35 eV for Sr on O (3−, spin 1/2).", "A self-trapped hole in the perfect crystal, which isn't counted here, costs nothing with the Fermi level 0.32 eV above the valence-band top, so by this method it pins the Fermi level there first."]}, "run_times": {"this_property": ["Our DFT code, r²SCAN single point (16 atoms, 50 k-points): 6 s on 4 vCPUs (AMD EPYC 9R45).", "Our DFT code, HSE06 single point with band energies (16 atoms, 50 k-points, bands at 3 k-points): 56 s on 16 vCPUs (AMD EPYC).", "Our DFT code, r²SCAN single point with band energies (16 atoms, 108 k-points, bands at 4 k-points): 11 s on 4 vCPUs (Intel Xeon Platinum 8375C).", "Our DFT code, r²SCAN DFPT Γ-point phonons, permittivity and Born charges with their ground state (16 atoms, 50 k-points, further k-points of its own for the field's response): 5.2 min on 4 vCPUs (Intel Xeon Platinum 8175M).", "pydefect, finite-size charge corrections, 232 runs: 2 to 4 s each on 4 vCPUs (AMD EPYC), summing to 11 min.", "Our DFT code, r²SCAN DFPT permittivity and Born charges with their ground state (16 atoms, 50 k-points, further k-points of its own for the field's response): 62 s on 4 vCPUs (AMD EPYC).", "Our DFT code, RPA@r²SCAN dielectric matrix at one q-point with its ground state (16 atoms, 4 k-points, 1,411 empty bands, 150 eV screening cutoff): 35 s on 16 vCPUs (AMD EPYC).", "Our DFT code, DD-RSH-CAM single point (16 atoms, 50 k-points): 54 s on 16 vCPUs (AMD EPYC).", "Our DFT code, DD-RSH-CAM's screened stand-in single point with band energies (16 atoms, 50 k-points, bands at 3 k-points): 80 s on 16 vCPUs (Intel Xeon).", "Its runs, timed or not, include those on the perfect crystal, and any on an element, but not those behind its hull of competing phases."]}}